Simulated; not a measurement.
{"formula": "Ni2PtZn", "space_group": "P4/mmm", "property": "magnetic ground state among collinear orders", "method": {"name": "r²SCAN", "program": "dft", "known_error": "On metals of V to Ni other than oxides and halides in our tests, it told rightly whether a magnet has a net moment or is an antiferromagnet in 82 of 96, made strong magnets' net moments 14% too large on average, and gave moments to 13 of 22 that have no magnetic order. Its competing phases and elements may have used any of our builds. Put on one zero, their energies agreed within 0.13 meV per atom in nine of ten, but about one magnetic run in fifty ended in another state."}, "notes": ["The moments are spins alone, and a site's is that within a sphere whose radius is about 0.4 of its atom's shortest bond.", "The values with spin–orbit coupling rest on a further run, with no atom moved and the spins started along c. All the others leave it out.", "Moments that are too large can reverse the polarisation's sign, as they do in iron.", "In our tests r²SCAN made most magnetic metals' net moments too large, a few by over half. A weak moment can be several times too large, and even a large one may not be real."], "caution": "Some of these results are doubtful; see the notes after them.", "structure": {"cell": {"a": 3.643, "c": 3.739}, "sites": [["Ni", "2e", 0, 0.5, 0.5], ["Pt", "1a", 0, 0, 0], ["Zn", "1c", 0.5, 0.5, 0]], "relaxed_in": "r²SCAN", "starting_structure": "a calculated one from the Alexandria database"}, "values": {"magnetic_order": "ferromagnetic", "kind_of_order_is_decided_in_this_method": true, "net_moment_μB_per_formula_unit": 1.4, "magnetisation_T": 0.33, "site_moments_μB": {"Ni": 0.69, "Pt": 0.16}, "spin_polarisation_at_fermi_level_percent": -60, "with_spin_orbit": {"sizes_of_spin_moments_μB": {"Ni": 0.67, "Pt": 0.16}, "net_spin_moment_μB_per_formula_unit": 1.37}, "without_it_on_the_same_k_points": {"sizes_of_spin_moments_μB": {"Ni": 0.69, "Pt": 0.16}, "net_spin_moment_μB_per_formula_unit": 1.4}, "list_of_orders": [{"order": "parallel spins", "energy_meV_per_magnetic_atom": 0}, {"order": "spins opposed in none of the Ni–Ni pairs at 2.57 Å, none at 3.64 Å and half at 3.74 Å", "energy_meV_per_magnetic_atom": 22}, {"order": "spins opposed in none of the Ni–Ni pairs at 2.57 Å, none at 3.64 Å and all at 3.74 Å", "energy_meV_per_magnetic_atom": 50}, {"order": "spins opposed in half of the Ni–Ni pairs at 2.57 Å, half at 3.64 Å and none at 3.74 Å (0.4 μB on Ni)", "energy_meV_per_magnetic_atom": 57}]}, "ground_state": {"method": "r²SCAN", "program": "dft", "energy_above_hull_meV_per_atom": 58}, "notes_on_the_results": {"notes": ["By their coarse meshes of k-points, the list's energies can be several meV off.", "The polarisation is averaged over about 0.1 eV, and is negative since it favours the minority spin.", "This is the lowest state found from 11 collinear starts. The list's distances and energies, per Ni, are from rougher runs with fewer k-points, on the structure relaxed from parallel spins. With the two compared states relaxed and with the full k-points, the best other state of short period (spins opposed in none of the pairs at 2.57 Å, none at 3.64 Å and all at 3.74 Å) lies 51 meV per Ni higher. An order that turns over less often, as with two layers up and two down, or unevenly, as with one spin in four, lies closer to parallel spins, at +19.9 meV per Ni with the full k-points, but isn't counted as the best other state. The list leaves out further states, from +61 up."]}}